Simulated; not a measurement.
{"formula": "BaMgIn2Al", "space_group": "I-4m2", "property": "optical response and colour of a metal", "method": {"name": "r²SCAN", "program": "dft", "known_error": "In our tests on 21 metals, its reflectance near 633 nm missed the measured one by 4 percentage points in the median, but by 19 to 28 in copper, TiN and AuAl₂, and in an earlier test by 38 in VN."}, "notes": ["The spectrum is that of independent particles, without local fields or spin–orbit coupling. The free electrons' damping isn't calculated, but taken as 0.1 eV. The transitions between bands are smeared by 0.1 eV, and their lifetimes, which would smooth peaks and dips, are left out.", "A reflectance is a flat surface's at normal incidence, and the colour is that of its mirror reflection in daylight. They and ε are means over polarisations. The film is free-standing and has that mean ε, and the sunlight is AM1.5G. The sphere is far smaller than the wavelength, and a value for a range is a mean over photon energy. The dip is the lowest clear local minimum from 390 to 750 nm, and its place is only rough.", "The lowest plasmon is taken as the first energy at which ε₁ rises through zero with an ε₂ under 2, or under 5 if that zero is sharp. The strongest peak of energy loss can lie far higher. Over 8 eV ε₁ often grazes zero, so the plasmon can be many eV wide, and another zero could have counted. Its energy hasn't been tested against measurement."], "structure": {"cell": {"a": 4.741, "c": 12.422}, "sites": [["Ba", "2a", 0, 0, 0], ["Mg", "2c", 0, 0.5, 0.25], ["In", "4e", 0, 0, 0.3827], ["Al", "2d", 0, 0.5, 0.75]], "relaxed_in": "r²SCAN", "starting_structure": "a calculated one from the Alexandria database"}, "values": {"unscreened_plasma_energy_of_free_electrons_eV": 3.87, "least_unscreened_plasma_energy_over_polarisations_eV": 2.58, "polarisation_of_plasmon_and_onset": "across c", "lowest_plasmon_eV": 10.81, "interband_onset_eV": null, "reflectance_percent": {"450 nm": 59, "550 nm": 55, "633 nm": 59, "650 nm": 58}, "permittivity_at_633_nm": {"ε1": -0.16, "ε2": 26}, "dip_in_reflectance": {"wavelength_nm": 530, "reflectance_percent": 54}, "interband_ε2": {"0.5 eV": 26, "0.75 eV": 28, "1 eV": 25, "1.25 eV": 23, "1.5 eV": 22, "2 eV": 25, "3 eV": 15, "5 eV": 3.9}, "plasmonic_quality_−ε1/ε2_at_633_nm": 0.01, "colour_CIELAB": {"L*": 80, "a*": 3, "b*": -3, "C*": 4}, "sunlight_absorbed_by_an_opaque_piece_percent": 43, "daylight_through_a_10_nm_film_percent": 20, "width_of_hyperbolic_range_eV": 0.0, "absorption_of_a_small_sphere_in_water_um2_per_um3": {"400 to 700 nm": 13, "700 to 1350 nm": 5.3}, "mean_interband_ε2_from_800_to_2500_nm": 25}, "ground_state": {"method": "r²SCAN", "program": "dft", "energy_above_hull_meV_per_atom": 17, "magnetic_order": "none"}, "notes_on_the_results": {"notes": ["The free electrons' plasma energy is 3.87 eV (4.4 across c and 2.6 along c). The plasmon is given for light polarised across c, where the crystal conducts best. That polarisation's ε₁ first rises through zero at 0.98 eV, but with an ε₂ of 18 that is too damped to count as a plasmon. The lowest zero that is sharp, or has little loss, is the plasmon at 10.81 eV.", "Up to 8 eV, the mean ε₂ of the transitions between bands has local peaks of 27 at 0.7 eV and 28 at 1.8 eV. For light polarised across c, the ε₂ of the transitions between bands is already over 1 at 0.3 eV, the lowest energy that is looked at, so no onset is given. A clear window, in which it stays under 1 just above the plasmon, is looked for only where the plasmon lies under 5 eV.", "At 633 nm, by axis, ε is 3.0 + 27i across c and −6.5 + 25i along c. Depending on the polarisation, it reflects 57% across c and 63% along c, a contrast of 6 points.", "The absorption of a small sphere of it in water has no strong, clear peak between 0.5 and 5 eV, but rises to 109 μm² per μm³ by 5 eV. The sphere's plasmon needs ε₁ near −3.5 and a small ε₂.", "From 0.31 eV to 0.98 eV, ε₁ is negative for one polarisation and positive for another, and that is the widest of several such stretches. But to count as hyperbolic it has to be larger in size than ε₂ in both, and no such range is 0.05 eV wide. Within that stretch it comes nearest at 0.41 eV, where ε is −74 + 44i across c and 28 + 37i along c."]}, "run_times": {"this_property": ["r²SCAN single point with independent-particle optics (5 atoms, 512 k-points, 69 bands, k·p interpolation between the k-points): 47 s on 4 vCPUs (AMD EPYC)."]}}